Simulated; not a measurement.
{"property": "formation energy and charge levels of a defect in a 2D semiconductor or insulator", "host": "monolayer WSe₂ (2H)", "formula": "WSe2", "defect": "P on a site of Se beside P on a site of Se across the layer", "symbol": "P_Se–P_Se(across)", "series": ["Atoms on a site of Se, beside another of the same across the layer, in monolayer WSe₂, with what is put in changing", "Monolayers with P on the site of an anion beside P on the site of an anion across the layer, with the host changing"], "method": "Plane-wave PAW DFT in our DFT code, on a free-standing monolayer that repeats only in its plane, with no symmetry and no vibrations. r²SCAN+rVV10 made 71 rough relaxations in a cell of 48 sites at one k-point, from different sites, remade bonds, random moves and net spins, and from the lowest neutral shapes among 120 relaxations in a learned potential. The search had no starts from the learned potential PET-MAD. In 3,051 other cases its starts gave a neutral form over 0.1 eV (4% of a typical gap) below the other first starts' in 1.0%, and such a form of another defect in 2.4%. That test covered only neutral states. r²SCAN+rVV10 relaxed the lowest few at each charge in the main cell of 108 sites at Γ, and HSE06, which has no dispersion here, relaxed the lowest few of those, and each charge's shape at the next. r²SCAN+rVV10 also tried HSE06's lowest. rev-vdW-DF2 relaxed only r²SCAN+rVV10's lowest, or failing that HSE06's. Each of these three functionals has its own lattice, which is held. Forces were brought under 0.025 eV/Å. The charges from −2 to +2 were tried. The screened hybrid is a single point on HSE06's structure. It is r²SCAN with a share of exact exchange that follows the sheet's calculated screening, from 6% at short range to 100% at long range. Spin–orbit coupling is only in the values that name it, which are single points with any moment along the normal. Each listed charge's lowest state in the main cell was tested by our DFT code's search for lower electronic states. A charged cell is corrected to a lone defect by our own form of the dielectric-slab correction (after Komsa and others, Phys. Rev. X 4, 031044), with r²SCAN+rVV10's static polarisabilities and the far atoms' potentials.", "lab_check_and_known_error": "This kind missed its lab check for levels, sites and ionisation energies, and passed it for the type of doping. The levels were measured by tunnelling in Mo and W dichalcogenides on substrates, while these sheets are free, and are themselves uncertain by 0.1 to 0.35 eV. With spin–orbit shifts added, HSE06's one-electron levels missed 21 measured depths by 0.30 eV on average (14% of the gap, against a mark of 10%), mostly by being shallower, and ordered 87% of clearly different pairs rightly. Its charge transition levels missed 12 by 0.29 eV (15%), the screened hybrid's by 0.27 (14%), and both ordered only 55% rightly. HSE06 had the measured type of doping in 24 of 26 cases, and the site, shape or spin in 10 of 14, some of them measured on thicker crystals, and two hosts' ionisation energies missed by 3% on average. Before doubtful measurements were set aside those were 25 of 29, 10 of 15 and, for three hosts, 6%. No formation energy was checked against a measurement. In r²SCAN+rVV10, and mostly in Mo and W dichalcogenides, a cell about twice as large moved formation energies and levels by 0.02 eV on average (under 1% of the mean energy or gap), though a shallow carrier's can move by 0.2. In that functional VASP repeated 49 formation energies to 0.02 eV on average (0.7% of their mean size), and 99 levels to under 0.01 eV (0.3% of the gap). In 59 cases from across this kind, a search with three times the starts found an HSE06 state that was over 0.1 eV lower (4% of a typical gap) at 10 of 195 charges, by up to 0.85 eV, though at none in a Mo or W dichalcogenide.", "definitions": "A defect counts as named while its guests stay near their sites and no other atom leaves its own by most of a bond. Other defects of the same atoms, such as swaps, weren't searched in full. Charge transition levels are thermodynamic, between the lowest shapes and spins found at each charge, and include the weakly screened energy of charging a sheet in vacuum. Of the band gaps, only the screened hybrid's and G₀W₀'s have that energy too, so a level just beyond another method's edge (a negative depth) can be inside a free sheet's gap. The screened hybrid's depths can be a few tenths of an eV too large, as its gap is mostly wider than G₀W₀'s and lacks spin–orbit coupling. A substrate or a dielectric would narrow the gap, and make donors and acceptors shallower. A carrier spreads over the cell if its mean weight on the outer half of the atoms is over 60% of that on all. A charge that is only such a carrier isn't counted, and a method that doesn't hold a charge has no value for its levels. A defect that is positive at mid-gap acts as a donor, and one that is negative as an acceptor, while a neutral one may still be a deep trap. There two charges are given where a level lies within 0.1 eV, and a neutral defect's spread carrier counts as given up. The screening length is 2π times the in-plane polarisability. One-electron levels are Kohn–Sham eigenvalues above that method's valence band, aligned by the far atoms with no charge correction. They're among the ten bands on either side of the last filled one, less those that spread over the cell. Without spin or spin–orbit coupling each holds two electrons. HSE06's solid reservoirs have r²SCAN+rVV10's cells, which are scaled to its own minimum unless they hold layers, chains or molecules. In a limit that is rich in one of the host's elements, the monolayer sets the other's, and no further compound is considered. A method in which the monolayer is unstable against its elements has no such limits. Heights count from the bent sheet, and nearest atoms are in Å from the defect's middle, with z along the normal. Moments are Hirshfeld's. A small v is a vacancy.", "notes": ["At the charge +2, r²SCAN+rVV10 didn't hold a further hole at the defect.", "At the charge +1, HSE06 didn't hold a further hole at the defect."], "host_values": {"lattice_constants_Å": {"HSE06": [3.287], "r²SCAN+rVV10": [3.299], "rev-vdW-DF2": [3.304]}, "bonds_in_HSE06_Å": {"W–Se": [2.52]}, "band_gap_eV": {"HSE06": 2.08, "screened hybrid": 2.58, "r²SCAN+rVV10": 1.7, "rev-vdW-DF2": 1.6, "r²SCAN+rVV10 with spin–orbit coupling": 1.41, "G₀W₀ from r²SCAN, on HSE06's structure": 2.35}, "valence_band_from_the_vacuum_eV": {"HSE06": -5.47, "screened hybrid": -5.77, "r²SCAN+rVV10": -5.34, "rev-vdW-DF2": -5.31, "r²SCAN+rVV10 with spin–orbit coupling": -5.09}, "static_screening_length_in_r²SCAN+rVV10_Å": 44.1, "formation_energy_eV_per_formula_unit": {"HSE06": -1.94, "r²SCAN+rVV10": -1.62, "rev-vdW-DF2": -1.48}}, "formation_energy_when_neutral_eV": {"from black P and solid Se (P3_121)": {"HSE06": 2.47, "r²SCAN+rVV10": 2.39, "rev-vdW-DF2": 2.2}, "on the two limits": "They are lower bounds, since a guest's own compounds with the host's elements may form first, which can raise them by several eV.", "W-rich, with P from black P": {"HSE06": 0.52, "r²SCAN+rVV10": 0.76, "rev-vdW-DF2": 0.72}, "Se-rich, with P from black P": {"HSE06": 2.47, "r²SCAN+rVV10": 2.39, "rev-vdW-DF2": 2.2}}, "energy_to_part_it_into_its_two_neutral_defects_eV": {"HSE06": 0.69, "r²SCAN+rVV10": 0.62, "rev-vdW-DF2": 0.6}, "charge_with_the_Fermi_level_at_mid_gap": {"HSE06": "0", "screened hybrid": "0", "r²SCAN+rVV10": "0", "rev-vdW-DF2": "0"}, "charges_stable_within_the_gap": {"HSE06": [0, -1, -2], "screened hybrid": [0, -1, -2]}, "charge_transition_levels": [{"transition": "(0/-1)", "from_the_vacuum_eV": {"HSE06": -4.28, "screened hybrid": -4.32, "r²SCAN+rVV10": -4.3, "rev-vdW-DF2": -4.34, "r²SCAN+rVV10 with spin–orbit coupling": -4.29}, "above_the_valence_band_eV": {"HSE06": 1.2, "screened hybrid": 1.44, "r²SCAN+rVV10": 1.04, "rev-vdW-DF2": 0.97, "r²SCAN+rVV10 with spin–orbit coupling": 0.8}, "below_the_conduction_band_eV": {"HSE06": 0.88, "screened hybrid": 1.13, "r²SCAN+rVV10": 0.66, "rev-vdW-DF2": 0.63, "r²SCAN+rVV10 with spin–orbit coupling": 0.61}}, {"transition": "(-1/-2)", "from_the_vacuum_eV": {"HSE06": -3.86, "screened hybrid": -3.87, "r²SCAN+rVV10": -3.87, "rev-vdW-DF2": -3.94, "r²SCAN+rVV10 with spin–orbit coupling": -3.87}, "above_the_valence_band_eV": {"HSE06": 1.61, "screened hybrid": 1.89, "r²SCAN+rVV10": 1.47, "rev-vdW-DF2": 1.37, "r²SCAN+rVV10 with spin–orbit coupling": 1.22}, "below_the_conduction_band_eV": {"HSE06": 0.47, "screened hybrid": 0.68, "r²SCAN+rVV10": 0.23, "rev-vdW-DF2": 0.23, "r²SCAN+rVV10 with spin–orbit coupling": 0.2}}], "agreement_of_the_methods": "HSE06, r²SCAN+rVV10 and rev-vdW-DF2 agree on the sign of the formation energy from the elements, and span 0.27 eV, or 11% of the largest. HSE06, screened hybrid, r²SCAN+rVV10 and rev-vdW-DF2 agree on its charge at mid-gap. From the vacuum, the 4 functionals' (0/-1) levels span 0.06 eV, or 3% of HSE06's gap. From the vacuum, the 4 functionals' (-1/-2) levels span 0.08 eV, or 4% of HSE06's gap.", "states": [{"charge": 0, "method": "HSE06", "net_spin_μB": 0, "structure": "One P lies 0.53 Å inwards from a site of Se, with 1 P at 2.26 Å and 3 W at 2.39 Å. One P lies 0.53 Å inwards from a site of Se, with 1 P at 2.26 Å and 3 W at 2.40 Å. The two sites are 3.32 Å apart, one above the other. The P and the other P are 2.26 Å apart.", "Bader_charges_e": ["P -0.46", "P -0.46"], "one_electron_levels_in_the_gap_eV": {"HSE06": ["1.66: empty, 48% on P, 36% on W, 16% on Se", "2.01: empty, 54% on W, 45% on Se"], "r²SCAN+rVV10 with spin–orbit coupling": ["0.93 (×2): empty", "1.35 (×2): empty"]}, "nearest_atoms": ["P 0.00 0.00 1.13", "P 0.00 0.00 -1.13", "W 0.00 -2.11 0.00", "W -1.83 1.06 0.00", "W 1.83 1.06 0.00", "Se -1.67 2.88 -1.69", "Se 1.66 -2.88 -1.69", "Se 3.33 0.00 -1.69", "Se 1.67 2.88 -1.69", "Se -3.33 0.00 -1.69", "Se -1.66 -2.88 -1.69", "Se -1.67 2.88 1.69", "Se 1.66 -2.89 1.69", "Se 3.33 0.00 1.69", "Se -3.33 0.00 1.69", "Se -1.66 -2.89 1.70", "Se 1.67 2.88 1.69"], "next_states_found": [{"higher_by_eV": {"HSE06": 0.52}, "net_spin_μB": 2, "structure": "One P lies 0.28 Å inwards from a site of Se, with 3 W at 2.39 Å. One P lies 0.28 Å inwards from a site of Se, with 3 W at 2.39 Å. The two sites are 3.32 Å apart, one above the other. The P and the other P are 2.76 Å apart."}]}, {"charge": -1, "method": "HSE06", "net_spin_μB": 1, "structure": "One P lies 0.25 Å inwards from a site of Se, with 3 W at 2.41 Å. One P lies 0.25 Å inwards from a site of Se, with 3 W at 2.41 Å. The two sites are 3.32 Å apart, one above the other. The P and the other P are 2.82 Å apart.", "largest_moments_μB": ["P 0.35", "P 0.34", "W 0.08", "W 0.08", "W 0.08"], "Bader_charges_e": ["P -0.55", "P -0.55"], "one_electron_levels_in_the_gap_eV": {"HSE06": ["0.20: down, filled, 54% on W, 26% on Se, 20% on P", "1.24: down, empty, 62% on P, 23% on W, 15% on Se"], "r²SCAN+rVV10 with spin–orbit coupling": ["0.58: empty"]}, "charge_correction_eV": 0.75, "nearest_atoms": ["P 0.00 0.00 1.41", "P 0.00 0.00 -1.41", "W 0.00 -1.95 0.00", "W -1.69 0.98 0.00", "W 1.69 0.98 0.00", "Se -1.65 -2.85 -1.68", "Se -1.64 2.85 1.67", "Se -1.64 2.85 -1.67", "Se 1.65 -2.85 1.67", "Se 1.65 -2.85 -1.67", "Se 3.29 0.00 1.67", "Se 3.29 0.00 -1.67", "Se 1.64 2.85 1.67", "Se 1.64 2.85 -1.67", "Se -3.29 0.00 -1.67", "Se -1.65 -2.85 1.67", "Se -3.29 0.00 1.67"], "next_states_found": [{"higher_by_eV": {"HSE06": 0.18}, "net_spin_μB": 1, "structure": "One P lies on a site of Se, with 3 W at 2.44 Å. One P lies on a site of Se, with 3 W at 2.44 Å. The two sites are 3.32 Å apart, one above the other. The P and the other P are 3.24 Å apart."}]}, {"charge": -2, "method": "HSE06", "net_spin_μB": 0, "structure": "One P lies on a site of Se, with 3 W at 2.44 Å. One P lies on a site of Se, with 3 W at 2.44 Å. The two sites are 3.32 Å apart, one above the other. The P and the other P are 3.22 Å apart.", "Bader_charges_e": ["P -0.66", "P -0.65"], "one_electron_levels_in_the_gap_eV": {"HSE06": ["0.16: filled, 56% on W, 26% on Se, 18% on P", "0.27 (×2): filled, 66% on W, 27% on Se, 7% on P"], "r²SCAN+rVV10 with spin–orbit coupling": ["0.03 (×2): filled", "0.23 (×2): filled"]}, "charge_correction_eV": 3.09, "nearest_atoms": ["P 0.00 0.00 1.61", "P 0.00 0.00 -1.61", "W -1.58 0.91 0.00", "W 0.00 -1.83 0.00", "W 1.58 0.91 0.00", "Se 3.26 -0.01 1.66", "Se -1.63 -2.82 -1.66", "Se -1.63 2.82 1.66", "Se 1.63 -2.82 1.66", "Se 3.26 -0.01 -1.66", "Se 1.63 2.82 1.66", "Se 1.63 2.82 -1.66", "Se -3.26 0.00 1.66", "Se -3.26 0.00 -1.66", "Se -1.63 -2.82 1.66", "Se -1.62 2.82 -1.66", "Se 1.64 -2.82 -1.66"]}], "lowest_neutral_shapes_of_the_search": [{"method": "r²SCAN+rVV10, roughly, in the small cell", "above_the_lowest_eV": 0.0, "net_spin_μB": 0, "structure": "One P lies 0.54 Å inwards from a site of Se, with 1 P at 2.26 Å and 3 W at 2.39 Å. One P lies 0.52 Å inwards from a site of Se, with 1 P at 2.26 Å and 3 W at 2.40 Å. The two sites are 3.32 Å apart, one above the other. The P and the other P are 2.26 Å apart."}, {"method": "r²SCAN+rVV10, roughly, in the small cell", "above_the_lowest_eV": 0.68, "net_spin_μB": 0, "structure": "One P lies on a site of Se, with 3 W at 2.41 and 2.46 (×2) Å. One P lies on a site of Se, with 3 W at 2.41 and 2.46 (×2) Å. The two sites are 3.32 Å apart, one above the other. The P and the other P are 3.30 Å apart."}], "run_times": ["r²SCAN+rVV10 single point in our DFT code (48 atoms): 18 s on 4 vCPUs (AMD EPYC).", "r²SCAN+rVV10 rough relaxations of the search, up to eight in turn, in our DFT code, 16 runs (48 atoms): 41 to 1,171 s each on 4 vCPUs (AMD EPYC, AMD EPYC 9755).", "relaxations with a learned potential, and not DFT (48 atoms): 8 s on one shared H100.", "r²SCAN+rVV10 single point in our DFT code, 5 runs (108 atoms): 36 to 191 s each on 16 vCPUs (AMD EPYC, AMD EPYC 9755, Intel Xeon Platinum 8375C).", "r²SCAN+rVV10 relaxation in our DFT code, 10 runs (108 atoms): 126 to 308 s each on 16 vCPUs (AMD EPYC 9755, Intel Xeon Platinum 8488C).", "HSE06 single point in our DFT code (108 atoms): 14 s on one H200.", "HSE06 relaxation in our DFT code, 8 runs (108 atoms): 13 to 41 s each on one H100.", "HSE06 search for a lower electronic state in our DFT code, 3 runs (108 atoms): 39 to 50 s each on one H100.", "r²SCAN+rVV10 search for a lower electronic state in our DFT code, 3 runs (108 atoms): 405 to 576 s each on 16 vCPUs (AMD EPYC 9755, Intel Xeon 6975P-C).", "screened hybrid single point in our DFT code (108 atoms): 24 s on one H100.", "screened hybrid single point with a search for a lower electronic state in our DFT code, 3 runs (108 atoms): 43 to 96 s each on one H100.", "rev-vdW-DF2 single point in our DFT code (108 atoms): 27 s on 16 vCPUs (AMD EPYC).", "rev-vdW-DF2 relaxation with a search for a lower electronic state in our DFT code, 3 runs (108 atoms): 122 to 289 s each on 16 vCPUs (AMD EPYC 9755, Intel Xeon Platinum 8488C).", "r²SCAN+rVV10 spin–orbit single point in our DFT code (108 atoms): 14 s on one H100.", "r²SCAN+rVV10 spin–orbit single point with a search for a lower electronic state in our DFT code, 3 runs (108 atoms): 21 to 37 s each on one H100."]}